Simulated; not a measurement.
{"material": "amorphous Ga₀.₆Nb₀.₄O₁.₉ on 4H-SiC", "family": "amorphous insulators on GaN and silicon carbide", "design": {"channel": "4H-SiC", "host": "Ga", "guest": "Nb", "share": 0.4, "nitrogen": 0}, "what": "one cell of amorphous Ga₀.₆Nb₀.₄O₁.₉", "formula": "Ga23Nb15O72", "method": "Quenched from the melt with the learned potential PET-MAD, which also gave the vibrations, and relaxed with its cell in r²SCAN (our DFT code). The gap with vibrations is from one snapshot, so its difference from the gap at rest is noisy. A gap is at Γ. It passes over one filled level for every 20 anions, and up to as many empty ones that are spread over fewer than ten atoms. The optical permittivity is from r²SCAN in VASP.", "check_against_measurements": {"summary": "Barriers for holes were compared with 18 photoemission values from three groups, mostly of simple oxides on GaN. A change of insulator within one group's values was 0.63 eV off, against 1.03 eV for predicting no change, but among the metal oxides alone it was hardly better than predicting no change. Barriers for electrons failed the same check (1.6 eV off, no better than no change), and oxynitrides, the interface's own dipole and the other properties are unchecked.", "properties": {"barrier for holes": {"bar": "missed, with an error in a change of 0.63 eV, where 0.5 was allowed and predicting no change gives 1.03", "least_change_taken_as_resolved": "0.65 eV"}}, "failed": {"barrier for electrons": "an error in a change of 1.63 eV, against a bar of 0.50 and 1.60 for predicting no change"}}, "known_limit": "Against 12 measured cases on GaN and SiC, ten of this method's conduction edges were within about 0.8 eV, as often high as low. MgO's was about 3 eV too low, and that of an oxide of Al and Ti 1.5 eV too high. So a change in the barrier for electrons between insulators was no better than predicting none.", "caveats": ["By our own rule, a cell is partly crystallised if its cations' strongest Bragg peak is over half a perfect crystal's. Glassy ones have 0.15 to 0.4 of it, and some lie between.", "The hybrid's gaps of these glasses can miss those of real films by about 2 eV either way. Silica's is 9.9 eV against a measured 8.9 (Afanas'ev and Stesmans, 2000), and MgO's barriers on GaN are 2.3 eV for holes and 0.1 for electrons, against a measured 1.2 and 2.8 (Supardan and colleagues, 2019)."], "quench_ps": 14.7, "partly_crystallised": false, "density_g_cm3": 4.492, "optical_permittivity_zz": 3.745, "gap_ev": {"r2scan": 3.739, "hse06": 4.861, "dielectric_dependent_pbe0": 5.789, "dielectric_dependent_pbe0_with_vibrations": 5.541}, "cations": {"Ga": {"anions_around": 4.435, "median_bond_angstrom": 1.869}, "Nb": {"anions_around": 5.533, "median_bond_angstrom": 1.961}}, "largest_force_left_ev_angstrom": 0.056, "structure_from_learned_potential": {"lattice_angstrom": [[11.535, 0.0, 0.0], [0.0, 11.535, 0.0], [0.0, 0.0, 11.535]], "sites_fractional": [["O", 0.2525, 0.1644, 0.3178], ["O", 0.9826, 0.3702, 0.7331], ["O", 0.3145, 0.9391, 0.7125], ["O", 0.5995, 0.155, 0.0864], ["O", 0.1282, 0.1779, 0.813], ["Ga", 0.1774, 0.8702, 0.0481], ["O", 0.4344, 0.3985, 0.554], ["O", 0.267, 0.1848, 0.5812], ["O", 0.2564, 0.407, 0.6926], ["Nb", 0.9738, 0.7845, 0.3865], ["O", 0.2841, 0.7556, 0.9793], ["Ga", 0.8067, 0.3187, 0.9683], ["O", 0.9065, 0.6223, 0.6997], ["O", 0.194, 0.9842, 0.152], ["Ga", 0.8592, 0.5516, 0.1879], ["O", 0.3676, 0.9823, 0.4708], ["Ga", 0.0855, 0.0353, 0.8503], ["Nb", 0.5275, 0.3419, 0.434], ["Ga", 0.7217, 0.1998, 0.1967], ["Ga", 0.0882, 0.3794, 0.0739], ["Ga", 0.5508, 0.7293, 0.7243], ["O", 0.8132, 0.2034, 0.3481], ["O", 0.4692, 0.9535, 0.0298], ["Ga", 0.6728, 0.5703, 0.5372], ["O", 0.0368, 0.9167, 0.3296], ["O", 0.236, 0.4326, 0.421], ["O", 0.8672, 0.8589, 0.1093], ["O", 0.0735, 0.2141, 0.0675], ["O", 0.0764, 0.5384, 0.5592], ["O", 0.0191, 0.5073, 0.1475], ["O", 0.9455, 0.3463, 0.4989], ["Ga", 0.9367, 0.7438, 0.0252], ["O", 0.928, 0.6753, 0.268], ["O", 0.3251, 0.6241, 0.5643], ["O", 0.6396, 0.4716, 0.4139], ["O", 0.835, 0.884, 0.3878], ["Nb", 0.9494, 0.4751, 0.6237], ["Nb", 0.8058, 0.3533, 0.4265], ["Nb", 0.9143, 0.0508, 0.3512], ["O", 0.6527, 0.5227, 0.9134], ["O", 0.3339, 0.1519, 0.0856], ["O", 0.1794, 0.391, 0.929], ["O", 0.2041, 0.3349, 0.18], ["O", 0.4264, 0.2495, 0.8836], ["O", 0.5818, 0.8336, 0.6098], ["Nb", 0.2692, 0.8067, 0.8058], ["O", 0.5151, 0.3794, 0.0494], ["Ga", 0.3078, 0.3562, 0.8392], ["O", 0.6812, 0.559, 0.1708], ["O", 0.3981, 0.7151, 0.7706], ["O", 0.4307, 0.4657, 0.8154], ["O", 0.4486, 0.429, 0.2871], ["O", 0.0298, 0.1279, 0.278], ["Nb", 0.5867, 0.4252, 0.1793], ["Ga", 0.0571, 0.3079, 0.8573], ["O", 0.6809, 0.2968, 0.8618], ["Nb", 0.467, 0.1277, 0.0042], ["Ga", 0.6515, 0.1288, 0.5832], ["Ga", 0.3983, 0.5268, 0.6643], ["O", 0.8254, 0.8633, 0.6498], ["O", 0.8258, 0.6305, 0.0426], ["O", 0.6134, 0.7586, 0.8724], ["Ga", 0.2024, 0.5894, 0.478], ["Nb", 0.6794, 0.8501, 0.4799], ["O", 0.2587, 0.57, 0.1793], ["Nb", 0.1748, 0.1445, 0.1744], ["O", 0.9339, 0.0729, 0.5074], ["O", 0.3847, 0.7846, 0.2001], ["O", 0.2025, 0.9357, 0.9017], ["Nb", 0.362, 0.0578, 0.6092], ["Ga", 0.3534, 0.6662, 0.0928], ["O", 0.4843, 0.0205, 0.2498], ["O", 0.7468, 0.6991, 0.4884], ["Ga", 0.5509, 0.388, 0.8868], ["O", 0.5895, 0.827, 0.3432], ["O", 0.6286, 0.814, 0.0892], ["O", 0.7543, 0.9567, 0.9218], ["Ga", 0.2718, 0.3397, 0.5502], ["Ga", 0.3797, 0.0827, 0.3467], ["Nb", 0.9552, 0.7773, 0.7111], ["Ga", 0.8827, 0.0159, 0.6468], ["Ga", 0.288, 0.4304, 0.2667], ["Ga", 0.1047, 0.6293, 0.2091], ["O", 0.8281, 0.1591, 0.9533], ["O", 0.6608, 0.2741, 0.5166], ["O", 0.7869, 0.4645, 0.574], ["O", 0.618, 0.2943, 0.2804], ["Ga", 0.7062, 0.1288, 0.8492], ["O", 0.5064, 0.1138, 0.6438], ["O", 0.845, 0.445, 0.3059], ["Nb", 0.8602, 0.0005, 0.0392], ["O", 0.4558, 0.2023, 0.4202], ["O", 0.7643, 0.1133, 0.6988], ["O", 0.5649, 0.0547, 0.8661], ["O", 0.1383, 0.7496, 0.7437], ["Ga", 0.601, 0.908, 0.941], ["O", 0.4981, 0.611, 0.0628], ["O", 0.8095, 0.0643, 0.1888], ["O", 0.0101, 0.7758, 0.5426], ["O", 0.5628, 0.5873, 0.6512], ["Nb", 0.5156, 0.8719, 0.2001], ["O", 0.0113, 0.9957, 0.9888], ["O", 0.9522, 0.3769, 0.9608], ["Nb", 0.6506, 0.6461, 0.0093], ["O", 0.6886, 0.0154, 0.4838], ["O", 0.0833, 0.7451, 0.0929], ["O", 0.0063, 0.9644, 0.7321], ["O", 0.1318, 0.6758, 0.3609], ["O", 0.9423, 0.7773, 0.8721], ["O", 0.7448, 0.3419, 0.1142]]}, "structure_after_r2scan": {"lattice_angstrom": [[11.502, 0.188, -0.127], [0.188, 11.586, 0.283], [-0.127, 0.283, 11.523]], "sites_fractional": [["O", 0.2613, 0.1622, 0.3129], ["O", 0.9837, 0.3708, 0.7443], ["O", 0.3105, 0.9359, 0.7116], ["O", 0.6057, 0.1547, 0.0921], ["O", 0.1192, 0.1734, 0.8116], ["Ga", 0.1707, 0.8755, 0.0468], ["O", 0.4362, 0.3945, 0.5577], ["O", 0.2653, 0.1817, 0.5764], ["O", 0.255, 0.405, 0.6897], ["Nb", 0.9719, 0.7815, 0.3837], ["O", 0.2848, 0.753, 0.9844], ["Ga", 0.8035, 0.3212, 0.9682], ["O", 0.9125, 0.619, 0.697], ["O", 0.1984, 0.9841, 0.1498], ["Ga", 0.8592, 0.5521, 0.1939], ["O", 0.377, 0.9813, 0.4716], ["Ga", 0.0818, 0.0297, 0.8429], ["Nb", 0.5259, 0.3483, 0.4321], ["Ga", 0.7217, 0.2045, 0.2017], ["Ga", 0.0829, 0.3853, 0.0733], ["Ga", 0.5511, 0.7267, 0.725], ["O", 0.8139, 0.2016, 0.3486], ["O", 0.4725, 0.9577, 0.0297], ["Ga", 0.671, 0.5709, 0.5354], ["O", 0.0349, 0.9121, 0.3203], ["O", 0.2377, 0.4313, 0.4199], ["O", 0.8606, 0.8617, 0.1074], ["O", 0.0768, 0.2162, 0.0588], ["O", 0.07, 0.5287, 0.5472], ["O", 0.0163, 0.5123, 0.1474], ["O", 0.9438, 0.3301, 0.5142], ["Ga", 0.9301, 0.7508, 0.0218], ["O", 0.9224, 0.6761, 0.2684], ["O", 0.3203, 0.6233, 0.5611], ["O", 0.6312, 0.4775, 0.4154], ["O", 0.8366, 0.8886, 0.3888], ["Nb", 0.9492, 0.4705, 0.626], ["Nb", 0.8088, 0.3466, 0.4332], ["Nb", 0.9239, 0.0515, 0.3484], ["O", 0.6433, 0.5264, 0.9201], ["O", 0.3341, 0.1562, 0.083], ["O", 0.1748, 0.3897, 0.9286], ["O", 0.1984, 0.335, 0.1808], ["O", 0.4259, 0.2553, 0.8848], ["O", 0.5846, 0.8306, 0.6081], ["Nb", 0.2692, 0.8035, 0.8112], ["O", 0.5111, 0.3758, 0.0486], ["Ga", 0.303, 0.3626, 0.8405], ["O", 0.6899, 0.5562, 0.1725], ["O", 0.3996, 0.7177, 0.7711], ["O", 0.4236, 0.4725, 0.8156], ["O", 0.4442, 0.4305, 0.2825], ["O", 0.0385, 0.1295, 0.2778], ["Nb", 0.5812, 0.433, 0.173], ["Ga", 0.0537, 0.2961, 0.8742], ["O", 0.6783, 0.302, 0.8596], ["Nb", 0.4709, 0.1329, 0.0084], ["Ga", 0.6449, 0.1272, 0.5803], ["Ga", 0.4014, 0.5238, 0.659], ["O", 0.8261, 0.8628, 0.6376], ["O", 0.8225, 0.6369, 0.0403], ["O", 0.6133, 0.7645, 0.8721], ["Ga", 0.1984, 0.585, 0.4758], ["Nb", 0.6865, 0.8515, 0.484], ["O", 0.2551, 0.5703, 0.1804], ["Nb", 0.1813, 0.1431, 0.1717], ["O", 0.9404, 0.0686, 0.505], ["O", 0.3893, 0.7814, 0.2042], ["O", 0.2059, 0.9355, 0.8993], ["Nb", 0.3621, 0.0527, 0.6079], ["Ga", 0.3574, 0.6643, 0.1033], ["O", 0.4841, 0.0202, 0.2425], ["O", 0.751, 0.6966, 0.4899], ["Ga", 0.5472, 0.3919, 0.8882], ["O", 0.5963, 0.8301, 0.3437], ["O", 0.6241, 0.8065, 0.0881], ["O", 0.7534, 0.9665, 0.9252], ["Ga", 0.2731, 0.3367, 0.5535], ["Ga", 0.3946, 0.0853, 0.3479], ["Nb", 0.9591, 0.7714, 0.7081], ["Ga", 0.8788, 0.0143, 0.6413], ["Ga", 0.2828, 0.4268, 0.2658], ["Ga", 0.1017, 0.6315, 0.2065], ["O", 0.8358, 0.1634, 0.9456], ["O", 0.6625, 0.2745, 0.5176], ["O", 0.7876, 0.462, 0.5736], ["O", 0.6207, 0.3048, 0.2821], ["Ga", 0.7071, 0.1337, 0.8466], ["O", 0.5049, 0.1071, 0.6464], ["O", 0.851, 0.4432, 0.3153], ["Nb", 0.8643, 0.0076, 0.0405], ["O", 0.4634, 0.2053, 0.4187], ["O", 0.7615, 0.1107, 0.6971], ["O", 0.5645, 0.0661, 0.8704], ["O", 0.1372, 0.7482, 0.7491], ["Ga", 0.602, 0.9128, 0.9398], ["O", 0.5022, 0.5987, 0.0843], ["O", 0.821, 0.0715, 0.187], ["O", 0.0138, 0.7708, 0.5396], ["O", 0.563, 0.5871, 0.6512], ["Nb", 0.5161, 0.8703, 0.2004], ["O", 0.0151, 0.9841, 0.9875], ["O", 0.9469, 0.3808, 0.9652], ["Nb", 0.6522, 0.6484, 0.0126], ["O", 0.6836, 0.0169, 0.4838], ["O", 0.0784, 0.7506, 0.0902], ["O", 0.0034, 0.9583, 0.7296], ["O", 0.1305, 0.6767, 0.3557], ["O", 0.9338, 0.7728, 0.8665], ["O", 0.7422, 0.3434, 0.1118]]}, "run_times": ["r²SCAN and HSE06 on the channel's crystal in our DFT code (8 atoms): 8 s on 16 vCPUs (Intel Xeon).", "melt, quench and vibrations of the glass with PET-MAD, 6 runs (110 atoms): 2,118 to 2,703 s each on 4 vCPUs (AMD EPYC).", "r²SCAN relaxation of the glass in our DFT code, 6 runs (110 atoms): 186 to 774 s each on 16 vCPUs (AMD EPYC, Intel Xeon).", "levels of the glass in our DFT code, once with HSE06 and twice with dielectric-dependent PBE0, 6 runs (110 atoms): 382 to 676 s each on 16 vCPUs (AMD EPYC, Intel Xeon).", "melt and quench of the insulator on the channel with PET-MAD, 10 runs (284 atoms): 1,337 to 2,484 s each on 16 vCPUs (AMD EPYC).", "r²SCAN relaxation of the stack in our DFT code, 10 runs (380 atoms): 254 to 841 s each on 16 vCPUs (Intel Xeon)."]}